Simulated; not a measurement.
{"formula": "BeSe", "space_group": "P6_3/mmc", "property": "spin–orbit splittings at the band edges", "method": {"name": "r²SCAN with spin–orbit coupling", "program": "dft", "known_error": "In our tests on 11 semiconductors with no atom heavier than tellurium, r²SCAN's split-off energies were typically 5% under the measured ones (in Carrier and Wei, arXiv:cond-mat/0403409), while its gaps are usually too narrow, and its spin splittings have had only one test against measurement (Sakano et al., arXiv:1205.3005)."}, "notes": ["The bands, and so the gap, were made self-consistent with spin–orbit coupling, with no atom moved.", "The crystal has an inversion, which with time reversal keeps every level twofold, so no band's spins are split."], "values": {"r²SCAN_gap_without_the_coupling_eV": 0.76, "r²SCAN_gap_with_the_coupling_eV": 0.73, "valence_top_at": "Γ", "conduction_bottom_at": "K", "valence_spin_splitting_meV": 0, "valence_spin_splitting_coefficient_α_eV_Å": 0, "conduction_spin_splitting_meV": 0, "conduction_spin_splitting_coefficient_α_eV_Å": 0}, "measured": ["Measured on BeSe (adamantine, F-43m): band gap 4.3 eV (300 K).", "Measured on BeSe (F-43m): band gap 4.0 eV.", "Measured on BeSe (F-43m): band gap 4.2 eV."], "structure": {"cell": {"a": 3.514, "c": 5.549}, "sites": [["Be", "2a", 0, 0, 0], ["Se", "2c", "1/3", "2/3", 0.25]], "relaxed_in": "r²SCAN", "starting_structure": "a calculated one from the Open Quantum Materials Database"}, "ground_state": {"method": "r²SCAN", "program": "dft", "energy_above_hull_meV_per_atom": 565, "magnetic_order": "none"}, "notes_on_the_results": {"notes": ["Without the coupling, neither edge is a threefold level that lies clear of the other bands, so no split-off energy is given.", "The remaining notes are on the crystal's structure and ground state.", "The crystal lies 565 meV per atom above another structure of this formula, one from the Materials Project in space group F-43m.", "At its size, the gap in r²SCAN is typically 20 to 40% too narrow, by our tests, and can be under half the real one."]}, "run_times": {"this_property": ["r²SCAN+SOC single point with band energies (4 atoms, 320 k-points, with a search for the band edges over many further k-points): 9 s on 4 vCPUs (AMD EPYC)."]}}